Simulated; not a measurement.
{"formula": "KLi2Tl3I6", "space_group": "C2/m", "property": "orbital make-up of the electronic states", "method": {"name": "r²SCAN+rVV10, with Löwdin's projections of the states", "program": "our DFT code", "known_error": "In our tests on 61 crystals, our DFT code and VASP agreed within 0.05 eV on a centre and 1 point on a share nine times in ten, but another choice of orbitals often changes a share by 10 to 60% of itself, and typically moves a centre by 0.1 eV, or by 0.3 for an early metal's d and 0.7 for a metal's p."}, "notes": ["Our DFT code projects the states on free atoms' orbitals, made orthogonal by Löwdin's method, and our own script averages over energy, so counts and shares are approximate.", "A shell's centre is the mean energy of the middle 80% of its filled states, over all its element's atoms, and its marks are the means around their 10% and 90% points. Its count includes its share of the bonds, so a formally empty shell has one too.", "Energies are from the valence-band top, and states are counted down to −17 eV. A shell may have gaps between its marks, so its centre is a mean and needn't be a level. Weight in a distant band can pull a mark far out, and the centre too.", "The shares of the highest filled and the lowest empty state are means over any states that are degenerate with them. Those within 0.3 eV can differ, since a flatter band nearby can outweigh that state.", "The rest of the states lies in shells that aren't named, such as most elements' outer s, or in no orbital, as between the atoms. Most metals' empty p shells aren't projected on, so their neighbours' counts and shares take in part of that weight.", "These states are calculated without spin–orbit coupling, which would split I 5p and Tl 6p.", "The remaining notes are on the crystal's structure and ground state.", "Without spin–orbit coupling, the gap in r²SCAN+rVV10 of a halide of Tl or Pb is typically about 10% too narrow.", "With spin–orbit coupling a gap in r²SCAN+rVV10 is usually too narrow, so it needn't be nearer the real one than the gap without."], "caution": "The crystal's structure or ground state is in some doubt; see the notes after the results.", "values": {"filled_shells": {"K 3p": {"electrons_per_atom": 6.0, "centre_eV": -13.21, "lower_mark_eV": -13.3, "upper_mark_eV": -12.9}, "Tl 6s": {"electrons_per_atom": 2.0, "centre_eV": -4.23, "lower_mark_eV": -5.1, "upper_mark_eV": -0.7}, "Tl 6p": {"electrons_per_atom": 0.9, "centre_eV": null, "lower_mark_eV": null, "upper_mark_eV": -1.3}, "I 5p": {"electrons_per_atom": 5.5, "centre_eV": -1.68, "lower_mark_eV": -3.0, "upper_mark_eV": -0.8}}, "shares_within_0.3_eV_of_the_valence_band_top_percent": {"I 5p": 76, "Tl 6s": 21, "Tl 6p": 1, "the rest": 2}, "shares_within_0.3_eV_of_the_conduction_band_bottom_percent": {"Tl 6p": 71, "I 5p": 13, "Tl 6s": 1, "the rest": 15}, "shares_of_the_highest_filled_state_percent": {"I 5p": 77, "Tl 6s": 21, "Tl 6p": 1, "the rest": 1}, "shares_of_the_lowest_empty_state_percent": {"Tl 6p": 72, "I 5p": 13, "the rest": 15}}, "structure": {"cell": {"a": 20.519, "b": 4.673, "c": 9.562, "beta": 105.29}, "sites": [["K", "2a", 0, 0, 0], ["Li", "4i", 0.3252, 0, 0.6564], ["Tl", "2c", 0, 0, 0.5], ["Tl", "4i", 0.3405, 0, 0.174], ["I", "4i", 0.1734, 0, 0.1089], ["I", "4i", 0.1776, 0, 0.5649], ["I", "4i", 0.4743, 0, 0.7376]], "relaxed_in": "r²SCAN+rVV10", "starting_structure": "a calculated one from the Alexandria database"}, "ground_state": {"method": "r²SCAN+rVV10", "program": "our DFT code", "energy_above_hull_meV_per_atom": 41, "magnetic_order": "none"}, "notes_on_the_results": {"notes": ["Part of Tl 6p lies far down, among the s bands, which pull its lower mark down to −11.9 eV, and can pull its centre too, which comes out at −3.56 eV, so neither is given as a value.", "The highest energy at which K 3p holds most of the states is −13.13 eV, and the next band begins 0.85 eV above that.", "The remaining notes are on the crystal's structure and ground state.", "The crystal's relaxation moved far from the starting structure."]}, "run_times": {"this_property": ["Our DFT code, r²SCAN+rVV10 single point with density of states (12 atoms, 108 k-points, 864-point k-mesh for the density of states): 84 s on 16 vCPUs (Intel Xeon)."]}}